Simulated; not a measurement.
{"material": "amorphous Sn₅₁Ga₃₀Hf₁₉ oxide", "family": "amorphous oxide semiconductors", "design": {"base": "Sn", "second": "Hf", "second_percent": 19, "third": "Ga", "third_percent": 30, "fourth": null, "fourth_percent": 0}, "nominal_atomic_percent": {"Ga": 10.53, "Hf": 6.67, "O": 64.91, "Sn": 17.89}, "method": "The learned potential PET-MAD-S 1.6 cooled 6 melts of about 101 atoms (starting temperature 3300 to 3600 K) at 73 to 80 K/ps, with its pressure corrected to DFT's, to 45% of their starting temperature, and then to 300 K in a few ps. r²SCAN+rVV10 then relaxed each glass's atoms and volume at 0 K. Springs kept the hot anions from pairing. So fast a quench leaves more disorder than a real glass has, and the composition may really crystallise or unmix. VASP then calculated the cells in r²SCAN+rVV10 at one k-point, without spin. A cell counts as relaxed if no force is over 0.15 eV/Å. A learned potential proposes how the ions follow a strain or a field, and directions in which it slides are pinned. That can leave one cell's modulus a fifth too high. The moduli are Voigt's averages, an upper bound. Neighbours are counted within 1.32 times the cation's usual distance to its three nearest anions, and their means are over the cations. The mean bond length averages each kind of bond's median. The formation energy is from the elements' crystals and molecules, whose runs had their own cutoff and k-meshes, with no correction. The electrons' responses are plain r²SCAN's. ε∞ is from our DFT code, by perturbation theory on a 3×3×3 mesh, with the cells as VASP had relaxed them. The ions' part of κ is VASP's, with Born charges from a finite field at one k-point. The spectrum is VASP's, of independent electrons on a 3×3×3 mesh, with the empty bands raised by HSE06's shift. Tauc's line is fitted where α is 30,000 to 200,000 per cm, and no gap is given where it ends well below the cells' lowest transitions. The index is at 633 nm, from our DFT code's ε∞, with that spectrum's dispersion.", "check_against_measurements": {"summary": "Against measurements on dense films and bulk glasses of oxides and oxynitrides, this method's mean error, and its root-mean-square error in a change, were: density 1% low and 5% (45 cases); Young's modulus 18% low and 21% (29 cases); index 1% high and 3% (34 cases); dielectric constant κ 3% low and 37% (76 cases); Tauc gap 13% low and 23% (31 cases, and 1 with no value). Over amorphous materials of all sorts, they were 1% high and 2% for 50 bond lengths, and 1% high and 13% for 53 coordination numbers. No formation energy or thermal conductivity was compared. Those cases had ε∞ from VASP's finite field at one k-point, so the index and κ with our DFT code's ε∞ haven't been compared with measurements.", "properties": {"density": {"bar": "met", "least_change_taken_as_resolved": "12%"}, "Young's modulus": {"bar": "missed, with an error in a change of 21% (23% among films), against a bar of 11% and 64% for predicting no change", "least_change_taken_as_resolved": "26%"}, "refractive index": {"bar": "missed, with an error in a change of 4.1% among films, against a bar of 3.5% and 19% for predicting no change", "least_change_taken_as_resolved": "7%"}, "dielectric constant κ": {"bar": "missed, with an error in a change of 37% (45% among films), against a bar of 15% and 90% for predicting no change", "least_change_taken_as_resolved": "57%"}, "mean bond length": {"bar": "missed, with an error in a change of 2.7% among films, against a bar of 2% and 22% for predicting no change", "least_change_taken_as_resolved": "4%"}, "mean coordination number": {"bar": "missed, with an error in a change of 13% (15% among films), against a bar of 10% and 69% for predicting no change", "least_change_taken_as_resolved": "17%"}}}, "density_g_per_cm3": {"mean": 6.798, "standard_error": 0.071, "cells": 6}, "youngs_modulus_gpa": {"mean": 134.061, "standard_error": 5.062, "cells": 6}, "refractive_index": {"mean": 2.058, "standard_error": 0.011, "cells": 4}, "static_dielectric_constant": {"mean": 13.875, "standard_error": 0.461, "cells": 4}, "tauc_gap_ev": {"mean": 3.023, "standard_error": 0.059, "cells": 4}, "mean_coordination": {"mean": 5.604, "standard_error": 0.056, "cells": 6}, "mean_bond_length_angstrom": {"mean": 2.033, "standard_error": 0.004, "cells": 6}, "formation_energy_ev_per_atom": {"mean": -2.197, "standard_error": 0.013, "cells": 6}, "reuss_lower_bound_on_youngs_modulus_gpa": 124.789, "neighbours": {"Ga": {"O": {"number": 4.766, "median_distance_angstrom": 1.911}}, "Hf": {"O": {"number": 6.5, "median_distance_angstrom": 2.11}}, "O": {"Ga": {"number": 0.778, "median_distance_angstrom": 1.911}, "Hf": {"number": 0.663, "median_distance_angstrom": 2.11}, "Sn": {"number": 1.589, "median_distance_angstrom": 2.06}}, "Sn": {"O": {"number": 5.769, "median_distance_angstrom": 2.06}}}, "spectrum": {"note": "Near and below the gap it includes the defect states that so fast a quench leaves.", "photon_energy_ev": [2.0, 2.5, 3.0, 3.5, 4.0, 4.5, 5.0, 5.5, 6.0], "epsilon_2": [0.0, 0.002, 0.019, 0.093, 0.363, 0.706, 1.007, 1.293, 1.605]}, "notes_on_the_results": {"remarks": ["HSE06's highest filled and lowest empty levels at Γ, which may be a defect's, lie 3.03, 2.92, 2.83, 2.55 eV apart in the cells. It puts the six levels on each side of the gap 1.13 eV further apart, on average, than r²SCAN does.", "Tauc's line is fitted to the cells' mean r²SCAN spectrum of independent electrons, raised by that much, where α is 30,000 to 200,000 cm⁻¹. α first reaches 10,000 cm⁻¹ at 3.60 eV and 100,000 cm⁻¹ at 4.85 eV.", "The cells' own indices are 2.073, 2.053, 2.029, 2.079, and those cells' mean density is 6.775 g/cm³."]}, "run_times": ["r²SCAN response to a field in our DFT code, 4 runs (100 to 102 atoms): 32 to 34 s each on one H100."]}